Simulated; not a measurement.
{"formula": "Ca4IrZn3", "space_group": "Pmm2", "property": "Bader charges", "method": {"name": "r²SCAN, with Bader's analysis of the density", "program": "our DFT code", "known_error": "In our tests on over 100 crystals, our DFT code's and VASP's mean charges of an element differed by 0.01 e in the median, and by about 0.3 e at most, in perchlorates, where our DFT code's match a calculation with all the electrons."}, "notes": ["Sites are numbered by element in the order of the structure's list, and are given only where an element's atoms differ by 0.05 e or more.", "A Bader charge is not an oxidation state: in a salt it's usually smaller, and in an alloy it also counts how the atoms share the space.", "Our own script averages the atoms' charges, and gives any maximum of the density on a bond between two like atoms of a non-metal or metalloid to those atoms.", "Electrons between the atoms, as in an electride, count as an atom's unless the density has a maximum there.", "The values leave out spin–orbit coupling."], "structure": {"cell": {"a": 4.23, "b": 4.296, "c": 11.007}, "sites": [["Ca", "1a", 0, 0, 0], ["Ca", "1b", 0, 0.5, 0.3106], ["Ca", "1c", 0.5, 0, 0.5385], ["Ca", "1d", 0.5, 0.5, 0.8027], ["Ir", "1a", 0, 0, 0.723], ["Zn", "1b", 0, 0.5, 0.6078], ["Zn", "1c", 0.5, 0, 0.2246], ["Zn", "1d", 0.5, 0.5, 0.1015]], "relaxed_in": "r²SCAN", "starting_structure": "a calculated one from the Alexandria database"}, "values": {"mean_charges_e": {"Ca": 1.31, "Ir": -2.06, "Zn": -1.07}, "charges_of_unlike_sites_e": {"Zn1": -0.75, "Zn2": -1.24, "Zn3": -1.21}, "mean_basin_volumes_Å3": {"Ca": 16.2, "Ir": 37.9, "Zn": 32.5}}, "ground_state": {"method": "r²SCAN", "program": "our DFT code", "energy_above_hull_meV_per_atom": 26, "magnetic_order": "none"}, "run_times": {"this_property": ["Our DFT code, r²SCAN single point with Bader charges (8 atoms, 432 k-points): 47 s on 4 vCPUs (AMD EPYC)."]}}